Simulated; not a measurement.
{"material": "Ni₃Ge on GaN(000-1)", "family": "contacts to nitride semiconductors", "design": {"semiconductor": "GaN", "face": "(000-1)", "contact": "Ni3Ge"}, "name": "Ni₃Ge on GaN(000-1)", "semiconductor": "GaN", "semiconductor_face": "(000-1)", "contact": "Ni3Ge", "contact_structure": "Cu₃Au type", "contact_space_group": "Pm-3m", "spin": "none, so any magnetic order is left out", "terminating_element": null, "segregated_element": null, "method": "Periodic cells of alternating semiconductor and contact, each with two interfaces and its own orientation of the contact, which takes the strain. The learned potential PET-MAD chose each cell's endings and arrangement. Our DFT code then relaxed all but the semiconductor's middle in r²SCAN (PAW, 480 eV). A barrier joins r²SCAN's Fermi level to the bulk's HSE06 band edges through the electrostatic potential in that middle, with spin–orbit coupling in the valence edge. It is the named face's, and the interface energy is the mean of that face's and the opposite one's. The interface energy is against the bulk semiconductor and the strained contact, whose strain energy is the learned potential's, at the chemical potentials given, which are in the middle of any range that is left free, and against the pure element for any added atoms. That with no reservoir has each cell at the potentials that favour it least, of those that the two crystals allow. A relaxation has settled once its forces are under 0.12 eV/Å and the next step promises under 0.03 eV, or once they are under 0.35 eV/Å and two steps have gained under 0.03 eV.", "check_against_measurements": {"summary": "This method failed its comparison with measurements on such contacts. Against published electron barriers of 13 contacts on GaN and AlN, it was 1.16 eV off (root mean square), though studies of n-type and p-type layers differ by more than that among themselves. Within one study, the difference between two contacts was 1.00 eV off, which is worse than the 0.42 eV of predicting none. AlGaN₂, BN, most compounds and interface energies are unchecked. That comparison came before the search was made to favour stoichiometric faces, and a rerun of most of its cases was still worse than predicting none. The calculated gaps of GaN and AlN are 3.15 and 5.61 eV, against a measured 3.43 (Liu et al., MRS Proceedings) and 6.02 (Physical Review B 82, 075208, 2010). So these values are this method's, and aren't known to be a real contact's.", "properties": {}}, "notes": ["with one cell, the barrier is that of the arrangement found, and another search could give a different one", "on this polar face the barrier is rough, as the potential's slope in the semiconductor's middle is followed in a straight line to the face", "every interface is clean and at 0 K; the search lets the outer 3 to 4 Å of each crystal mix, which for a reactive metal can take up most or all of the contact, as that may be only 11 Å thick", "the search is short and can miss the lowest arrangement, and the barriers have no image lowering or band bending", "the k-mesh is shifted to leave out the zone's centre, so states at a band's very edge aren't sampled; a negative barrier means that the Fermi level lies in the band, and its size is rough", "VASP supplied the band edges' small steps from the k-mesh to the true extrema, and the spin–orbit shift", "in choosing the cells, any more or less N than a stoichiometric face has was priced at whichever end of the semiconductor's range of chemical potentials favours it least", "the search could add or remove outer atoms, so the element that meets the contact needn't be the one that usually ends this face"], "electron_barrier_eV": 1.59, "hole_barrier_eV": 1.56, "hse06_band_gap_eV": 3.15, "interface_energy_J_per_m2": 1.82, "interface_energy_with_no_reservoir_J_per_m2": 1.92, "values_are": "means over the cells", "cells_without_a_result": 0, "barrier_standard_error_eV": 0.27, "barrier_standard_error_is": "from the 0.27 eV by which such a contact's cells usually scatter", "chemical_potentials_against_the_elements_eV": {"Ga": -0.65, "N": -0.65, "Ni": -0.16, "Ge": -0.49}, "cells": [{"contact_face": "(111)", "contact_strains_percent": [-2.5, -2.5], "area_angstrom2": 61.6, "formula": "Ga63Ge21N63Ni58", "electron_barrier_eV": 1.59, "hole_barrier_eV": 1.56, "interface_energy_J_per_m2": 1.82, "rough_electron_barrier_at_the_opposite_face_eV": 1.44, "k_mesh": [4, 4, 1], "largest_force_eV_per_angstrom": 0.117, "relaxation_settled": true, "thickest_mixed_layer_angstrom": 0.0, "contact_atoms": 79, "contact_atoms_over_3.6_angstrom_from_the_semiconductors": 60, "structure_from_the_learned_potential": {"lattice_angstrom": [[6.377, 5.523, 0.0], [-7.971, 2.761, 0.0], [-0.983, -0.02, 37.999]], "species": ["Ni", "Ni", "Ni", "Ge", "Ge", "Ge", "Ni", "Ni", "Ni", "Ni", "Ni", "Ni", "Ni", "Ni", "Ni", "Ge", "Ge", "Ge", "Ni", "Ni", "Ni", "Ni", "Ni", "Ni", "Ga", "Ga", "Ga", "Ga", "Ga", "Ga", "Ga", "N", "N", "N", "N", "N", "N", "N", "Ga", "Ga", "Ga", "Ga", "Ga", "Ga", "Ga", "N", "N", "N", "N", "N", "N", "N", "Ga", "Ga", "Ga", "Ga", "Ga", "Ga", "Ga", "N", "N", "N", "N", "N", "N", "N", "Ga", "Ga", "Ga", "Ga", "Ga", "Ga", "Ga", "N", "N", "N", "N", "N", "N", "N", "Ga", "Ga", "Ga", "Ga", "Ga", "Ga", "Ga", "N", "N", "N", "N", "N", "N", "N", "Ga", "Ga", "Ga", "Ga", "Ga", "Ga", "Ga", "N", "N", "N", "N", "N", "N", "N", "Ga", "Ga", "Ga", "Ga", "Ga", "Ga", "Ga", "N", "N", "N", "N", "N", "N", "N", "Ga", "Ga", "Ga", "Ga", "Ga", "Ga", "Ga", "N", "N", "N", "N", "N", "N", "N", "Ga", "Ga", "Ga", "Ga", "Ga", "Ga", "Ga", "N", "N", "N", "N", "N", "N", "N", "Ni", "Ni", "Ni", "Ni", "Ge", "Ge", "Ge", "Ni", "Ni", "Ni", "Ni", "Ni", "Ni", "Ge", "Ni", "Ge", "Ni", "Ni", "Ge", "Ge", "Ge", "Ge", "Ni", "Ni", "Ni", "Ni", "Ni", "Ni", "Ni", "Ni", "Ni", "Ge", "Ge", "Ge", "Ni", "Ni", "Ni", "Ni", "Ni", "Ni", "Ni", "Ni", "Ni", "Ge", "Ge", "Ge", "Ni", "Ni", "Ni", "Ni", "Ni", "Ni", "Ni", "Ni", "Ni"], "cartesian_positions_angstrom": [[4.99, 5.052, -15.225], [-0.58, 1.825, -15.226], [-2.973, 1.378, -15.224], [2.596, 4.582, -15.171], [-2.181, 3.683, -15.167], [-6.949, 2.747, -15.166], [1.011, 6.43, -15.172], [0.209, 4.13, -15.173], [-1.381, 5.975, -15.171], [-3.785, 5.516, -15.14], [1.808, 2.273, -15.143], [-4.558, 3.219, -15.138], [3.656, 5.528, -13.15], [-0.322, 0.434, -13.147], [-1.892, 2.297, -13.143], [-2.725, 6.462, -13.156], [0.462, 2.725, -13.156], [-4.272, 1.829, -13.156], [1.271, 5.065, -13.036], [-0.322, 6.889, -13.033], [-1.106, 4.594, -13.028], [2.832, 3.207, -12.981], [-3.5, 4.167, -12.964], [-5.876, 3.65, -12.962], [-0.003, 5.518, -10.809], [-1.571, 8.274, -10.786], [3.175, 5.504, -10.779], [-1.603, 2.776, -10.778], [1.633, 2.772, -10.663], [-4.812, 2.788, -10.651], [-3.194, 5.474, -10.648], [-1.593, 0.915, -10.106], [0.004, 3.677, -10.073], [1.59, 6.446, -10.072], [-1.598, 6.434, -10.07], [-6.393, 3.695, -10.025], [3.21, 3.682, -10.026], [-3.194, 3.654, -10.017], [-1.594, 0.916, -8.135], [-0.004, 3.682, -8.11], [1.592, 6.434, -8.109], [-1.589, 6.442, -8.107], [-6.387, 3.681, -8.065], [3.194, 3.685, -8.066], [-3.186, 3.669, -8.059], [3.19, 5.529, -7.468], [6.366, 5.516, -7.466], [1.591, 2.765, -7.458], [-4.789, 2.752, -7.457], [-3.182, 5.518, -7.457], [-0.001, 5.518, -7.47], [-1.587, 2.749, -7.466], [-4.785, 2.756, -5.501], [-3.184, 5.522, -5.501], [-1.589, 2.756, -5.508], [0.0, 5.521, -5.512], [-0.005, -0.002, -5.509], [1.593, 2.764, -5.502], [3.19, 5.527, -5.51], [-6.38, 3.681, -4.874], [3.19, 3.683, -4.874], [-3.188, 3.677, -4.874], [-1.592, 6.442, -4.872], [-1.595, 0.918, -4.87], [-0.002, 3.682, -4.872], [1.593, 6.439, -4.872], [-6.377, 3.682, -2.917], [3.188, 3.682, -2.917], [-3.188, 3.682, -2.917], [-1.594, 6.443, -2.917], [-1.594, 0.92, -2.917], [0.0, 3.682, -2.917], [1.594, 6.443, -2.917], [-4.783, 2.761, -2.277], [-3.188, 5.522, -2.277], [-1.594, 2.761, -2.277], [0.0, 5.522, -2.277], [0.0, 0.0, -2.277], [1.594, 2.761, -2.277], [3.188, 5.522, -2.277], [-4.783, 2.761, -0.32], [-3.188, 5.522, -0.32], [-1.594, 2.761, -0.32], [0.0, 5.522, -0.32], [0.0, 0.0, -0.32], [1.594, 2.761, -0.32], [3.188, 5.522, -0.32], [-6.377, 3.682, 0.32], [3.188, 3.682, 0.32], [-3.188, 3.682, 0.32], [-1.594, 6.443, 0.32], [-1.594, 0.92, 0.32], [0.0, 3.682, 0.32], [1.594, 6.443, 0.32], [-6.377, 3.682, 2.277], [3.188, 3.682, 2.277], [-3.188, 3.682, 2.277], [-1.594, 6.443, 2.277], [-1.594, 0.92, 2.277], [0.0, 3.682, 2.277], [1.594, 6.443, 2.277], [-4.783, 2.761, 2.917], [-3.188, 5.522, 2.917], [-1.594, 2.761, 2.917], [0.0, 5.522, 2.917], [0.0, 0.0, 2.917], [1.594, 2.761, 2.917], [3.188, 5.522, 2.917], [-4.785, 2.761, 4.868], [-3.185, 5.529, 4.867], [-1.589, 2.761, 4.867], [0.003, 5.521, 4.864], [-0.001, 0.003, 4.87], [1.597, 2.769, 4.864], [3.187, 5.527, 4.863], [-6.378, 3.692, 5.502], [3.188, 3.691, 5.513], [-3.187, 3.683, 5.489], [-1.584, 6.442, 5.509], [-1.602, 0.92, 5.514], [0.003, 3.684, 5.521], [1.592, 6.438, 5.518], [-3.185, 3.683, 7.427], [-6.386, 3.7, 7.448], [3.187, 3.704, 7.461], [1.588, 6.428, 7.469], [-1.571, 6.444, 7.458], [0.009, 3.687, 7.473], [-1.608, 0.916, 7.466], [-4.787, 2.759, 8.042], [-3.188, 5.53, 8.047], [6.374, 5.527, 8.063], [-1.593, 2.767, 8.082], [1.608, 2.78, 8.13], [3.172, 5.528, 8.165], [0.009, 5.509, 8.165], [-4.794, 2.811, 9.966], [-3.134, 5.508, 9.973], [-1.639, 2.74, 10.025], [6.372, 5.528, 10.017], [1.639, 2.759, 10.088], [3.185, 5.553, 10.148], [-0.007, 5.512, 10.15], [-3.204, 3.692, 10.599], [-6.382, 3.69, 10.609], [-1.592, 6.448, 10.639], [-1.592, 0.924, 10.665], [3.25, 3.683, 10.755], [-0.006, 3.626, 10.76], [1.568, 6.506, 10.777], [-3.54, 3.733, 12.455], [-6.64, 3.571, 12.5], [-1.66, 6.779, 12.505], [-1.239, 0.793, 12.531], [-0.156, 2.902, 12.531], [3.977, 3.523, 12.555], [1.295, 7.229, 12.57], [-1.798, 3.166, 14.232], [1.398, 5.945, 14.501], [-0.235, 7.715, 14.482], [2.953, 4.095, 14.53], [-3.398, 5.024, 14.52], [0.581, 3.677, 14.533], [-1.024, 5.464, 14.453], [5.302, 4.625, 14.54], [-2.633, 0.892, 14.482], [-4.192, 2.727, 14.555], [-0.132, 1.355, 14.554], [-5.772, 4.57, 14.535], [1.62, 4.57, 16.62], [-3.155, 3.648, 16.586], [-1.565, 8.249, 16.588], [-4.749, 5.485, 16.62], [0.828, 2.279, 16.624], [-5.569, 3.183, 16.589], [-1.577, 1.814, 16.527], [2.414, 6.872, 16.615], [4.004, 5.04, 16.609], [0.02, 6.392, 16.577], [-2.361, 5.958, 16.575], [-0.8, 4.102, 16.554], [1.089, 7.327, 18.674], [-3.687, 6.412, 18.677], [-0.505, 2.729, 18.664], [2.684, 5.491, 18.678], [0.287, 5.021, 18.658], [1.89, 3.187, 18.685], [-2.1, 4.575, 18.657], [-4.488, 4.106, 18.67], [-2.886, 2.273, 18.656], [-6.873, 3.645, 18.677], [5.082, 5.959, 18.654], [-1.296, 6.871, 18.662], [-5.817, 4.568, 20.752], [3.749, 6.412, 20.716], [-1.036, 5.49, 20.737], [-4.227, 2.735, 20.736], [-0.237, 7.794, 20.761], [1.348, 5.948, 20.736], [-2.625, 7.331, 20.732], [2.947, 4.102, 20.746], [-3.428, 5.031, 20.754], [0.558, 3.648, 20.757], [-1.833, 3.196, 20.732], [-0.23, 1.351, 20.736]]}, "structure_relaxed_in_r2scan": {"lattice_angstrom": [[6.377, 5.523, 0.0], [-7.971, 2.761, 0.0], [-0.983, -0.025, 38.014]], "species": ["Ni", "Ni", "Ni", "Ge", "Ge", "Ge", "Ni", "Ni", "Ni", "Ni", "Ni", "Ni", "Ni", "Ni", "Ni", "Ge", "Ge", "Ge", "Ni", "Ni", "Ni", "Ni", "Ni", "Ni", "Ga", "Ga", "Ga", "Ga", "Ga", "Ga", "Ga", "N", "N", "N", "N", "N", "N", "N", "Ga", "Ga", "Ga", "Ga", "Ga", "Ga", "Ga", "N", "N", "N", "N", "N", "N", "N", "Ga", "Ga", "Ga", "Ga", "Ga", "Ga", "Ga", "N", "N", "N", "N", "N", "N", "N", "Ga", "Ga", "Ga", "Ga", "Ga", "Ga", "Ga", "N", "N", "N", "N", "N", "N", "N", "Ga", "Ga", "Ga", "Ga", "Ga", "Ga", "Ga", "N", "N", "N", "N", "N", "N", "N", "Ga", "Ga", "Ga", "Ga", "Ga", "Ga", "Ga", "N", "N", "N", "N", "N", "N", "N", "Ga", "Ga", "Ga", "Ga", "Ga", "Ga", "Ga", "N", "N", "N", "N", "N", "N", "N", "Ga", "Ga", "Ga", "Ga", "Ga", "Ga", "Ga", "N", "N", "N", "N", "N", "N", "N", "Ga", "Ga", "Ga", "Ga", "Ga", "Ga", "Ga", "N", "N", "N", "N", "N", "N", "N", "Ni", "Ni", "Ni", "Ni", "Ge", "Ge", "Ge", "Ni", "Ni", "Ni", "Ni", "Ni", "Ni", "Ge", "Ni", "Ge", "Ni", "Ni", "Ge", "Ge", "Ge", "Ge", "Ni", "Ni", "Ni", "Ni", "Ni", "Ni", "Ni", "Ni", "Ni", "Ge", "Ge", "Ge", "Ni", "Ni", "Ni", "Ni", "Ni", "Ni", "Ni", "Ni", "Ni", "Ge", "Ge", "Ge", "Ni", "Ni", "Ni", "Ni", "Ni", "Ni", "Ni", "Ni", "Ni"], "cartesian_positions_angstrom": [[4.988, 5.065, -15.228], [-0.58, 1.823, -15.233], [-2.962, 1.384, -15.234], [2.596, 4.585, -15.168], [-2.178, 3.691, -15.16], [-6.942, 2.751, -15.162], [1.006, 6.436, -15.155], [0.216, 4.144, -15.154], [-1.374, 5.972, -15.159], [-3.79, 5.517, -15.14], [1.822, 2.276, -15.148], [-4.551, 3.238, -15.137], [3.657, 5.523, -13.165], [-0.313, 0.432, -13.162], [-1.889, 2.297, -13.155], [-2.724, 6.454, -13.181], [0.474, 2.726, -13.184], [-4.272, 1.835, -13.18], [1.297, 5.071, -12.997], [-0.337, 6.894, -12.992], [-1.103, 4.57, -12.988], [2.832, 3.206, -12.946], [-3.486, 4.165, -12.935], [-5.876, 3.639, -12.945], [-0.006, 5.524, -10.819], [-1.558, 8.289, -10.812], [3.173, 5.49, -10.805], [-1.621, 2.792, -10.805], [1.637, 2.78, -10.661], [-4.817, 2.795, -10.652], [-3.198, 5.476, -10.65], [-1.594, 0.922, -10.124], [0.002, 3.683, -10.079], [1.589, 6.449, -10.079], [-1.598, 6.44, -10.076], [-6.392, 3.707, -10.01], [3.215, 3.685, -10.006], [-3.202, 3.659, -10.0], [-1.594, 0.921, -8.156], [-0.006, 3.686, -8.12], [1.592, 6.437, -8.12], [-1.589, 6.447, -8.118], [-6.387, 3.688, -8.066], [3.196, 3.688, -8.064], [-3.189, 3.672, -8.059], [3.192, 5.536, -7.466], [6.364, 5.522, -7.466], [1.589, 2.773, -7.45], [-4.792, 2.753, -7.449], [-3.178, 5.522, -7.448], [-0.0, 5.523, -7.47], [-1.586, 2.751, -7.465], [-4.786, 2.756, -5.5], [-3.183, 5.523, -5.5], [-1.59, 2.756, -5.513], [-0.0, 5.522, -5.516], [-0.007, -0.001, -5.513], [1.591, 2.766, -5.501], [3.191, 5.53, -5.514], [-6.381, 3.683, -4.871], [3.19, 3.686, -4.871], [-3.187, 3.678, -4.871], [-1.59, 6.445, -4.869], [-1.594, 0.921, -4.867], [-0.003, 3.685, -4.868], [1.593, 6.439, -4.869], [-6.377, 3.682, -2.917], [3.188, 3.682, -2.917], [-3.188, 3.682, -2.917], [-1.594, 6.443, -2.917], [-1.594, 0.92, -2.917], [0.0, 3.682, -2.917], [1.594, 6.443, -2.917], [-4.783, 2.761, -2.277], [-3.188, 5.522, -2.277], [-1.594, 2.761, -2.277], [0.0, 5.522, -2.277], [0.0, 0.0, -2.277], [1.594, 2.761, -2.277], [3.188, 5.522, -2.277], [-4.783, 2.761, -0.32], [-3.188, 5.522, -0.32], [-1.594, 2.761, -0.32], [0.0, 5.522, -0.32], [0.0, 0.0, -0.32], [1.594, 2.761, -0.32], [3.188, 5.522, -0.32], [-6.377, 3.682, 0.32], [3.188, 3.682, 0.32], [-3.188, 3.682, 0.32], [-1.594, 6.443, 0.32], [-1.594, 0.92, 0.32], [0.0, 3.682, 0.32], [1.594, 6.443, 0.32], [-6.377, 3.682, 2.277], [3.188, 3.682, 2.277], [-3.188, 3.682, 2.277], [-1.594, 6.443, 2.277], [-1.594, 0.92, 2.277], [0.0, 3.682, 2.277], [1.594, 6.443, 2.277], [-4.783, 2.761, 2.917], [-3.188, 5.522, 2.917], [-1.594, 2.761, 2.917], [0.0, 5.522, 2.917], [0.0, 0.0, 2.917], [1.594, 2.761, 2.917], [3.188, 5.522, 2.917], [-4.787, 2.76, 4.873], [-3.186, 5.529, 4.873], [-1.591, 2.76, 4.872], [0.002, 5.52, 4.869], [-0.002, 0.003, 4.876], [1.595, 2.769, 4.87], [3.185, 5.527, 4.868], [-6.379, 3.693, 5.497], [3.188, 3.691, 5.504], [-3.188, 3.683, 5.484], [-1.584, 6.442, 5.503], [-1.602, 0.92, 5.508], [0.002, 3.683, 5.514], [1.591, 6.439, 5.51], [-3.187, 3.683, 7.43], [-6.387, 3.7, 7.451], [3.187, 3.705, 7.461], [1.586, 6.428, 7.47], [-1.573, 6.444, 7.462], [0.005, 3.686, 7.476], [-1.609, 0.918, 7.47], [-4.789, 2.761, 8.034], [-3.187, 5.529, 8.039], [6.373, 5.527, 8.057], [-1.597, 2.767, 8.079], [1.608, 2.781, 8.114], [3.172, 5.53, 8.146], [0.008, 5.509, 8.151], [-4.794, 2.814, 9.968], [-3.136, 5.503, 9.974], [-1.654, 2.744, 10.038], [6.367, 5.529, 10.023], [1.636, 2.764, 10.081], [3.183, 5.552, 10.14], [-0.009, 5.506, 10.146], [-3.216, 3.697, 10.605], [-6.386, 3.697, 10.591], [-1.59, 6.446, 10.621], [-1.599, 0.924, 10.649], [3.253, 3.689, 10.727], [-0.012, 3.622, 10.742], [1.565, 6.503, 10.749], [-3.616, 3.737, 12.486], [-6.67, 3.58, 12.496], [-1.614, 6.792, 12.503], [-1.249, 0.754, 12.533], [-0.118, 2.869, 12.517], [3.994, 3.55, 12.534], [1.274, 7.217, 12.545], [-1.8, 3.171, 14.224], [1.397, 5.954, 14.491], [-0.212, 7.723, 14.496], [2.967, 4.087, 14.524], [-3.397, 5.03, 14.545], [0.574, 3.665, 14.527], [-1.023, 5.468, 14.441], [5.309, 4.606, 14.546], [-2.625, 0.884, 14.478], [-4.178, 2.705, 14.581], [-0.14, 1.357, 14.564], [-5.764, 4.56, 14.52], [1.624, 4.57, 16.58], [-3.154, 3.652, 16.566], [-1.561, 8.25, 16.566], [-4.752, 5.488, 16.637], [0.83, 2.281, 16.652], [-5.569, 3.181, 16.613], [-1.58, 1.815, 16.539], [2.412, 6.865, 16.642], [4.004, 5.042, 16.63], [0.02, 6.39, 16.597], [-2.361, 5.965, 16.607], [-0.802, 4.102, 16.555], [1.094, 7.325, 18.684], [-3.684, 6.414, 18.687], [-0.503, 2.726, 18.67], [2.683, 5.485, 18.696], [0.295, 5.016, 18.662], [1.891, 3.193, 18.698], [-2.097, 4.574, 18.673], [-4.479, 4.106, 18.677], [-2.878, 2.278, 18.667], [-6.871, 3.64, 18.696], [5.092, 5.956, 18.667], [-1.288, 6.878, 18.686], [-5.814, 4.57, 20.738], [3.751, 6.413, 20.71], [-1.035, 5.492, 20.734], [-4.224, 2.737, 20.75], [-0.231, 7.794, 20.79], [1.344, 5.943, 20.76], [-2.619, 7.331, 20.761], [2.947, 4.102, 20.769], [-3.428, 5.032, 20.78], [0.556, 3.647, 20.778], [-1.832, 3.201, 20.758], [-0.227, 1.349, 20.757]]}}], "notes_on_the_results": {"notes": ["the search could add or remove atoms at the chemical potentials given, as if from a reservoir, and the interface energy includes what that gained; had the two crystals been their only source, with pure elements left over, the same cells would give 1.92 J/m², or less if those elements reacted in turn"]}, "run_times": ["structure search with the learned potential PET-MAD, 2 runs (205 to 223 atoms): 1,031 to 1,080 s each on 16 vCPUs (AMD EPYC).", "r²SCAN relaxation in our DFT code (205 atoms): 247 s on 16 vCPUs (AMD EPYC).", "r²SCAN single point in our DFT code (205 atoms): 1,334 s on 60 vCPUs (Intel Xeon)."]}